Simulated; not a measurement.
{"formula": "Mn5Rh", "space_group": "Amm2", "property": "altermagnetism and spin splitting", "method": {"name": "r²SCAN", "program": "dft", "known_error": "Its classing of a given order agreed with a second analysis for all 137 antiferromagnets in our tests, so it is as sure as the calculated order and structure."}, "notes": ["The remaining notes are on the crystal's structure and ground state.", "r²SCAN can give a metal moments that are too large, or that the real one lacks, and can choose the wrong order.", "r²SCAN's large moments on Mn made several metals' volumes over 5% too large in our tests."], "caution": "The crystal's structure or ground state is in some doubt; see the notes after the results.", "values": {"is_altermagnet": false, "largest_spin_moment_within_a_sphere_μB": 3.75}, "structure": {"cell": {"a": 4.436, "b": 8.377, "c": 4.603}, "sites": [["Mn", "2a", 0, 0, 0], ["Mn", "4d", 0, 0.1661, 0.4726], ["Mn", "4e", 0.5, 0.1701, 0.86], ["Rh", "2b", 0.5, 0, 0.3638]], "relaxed_in": "r²SCAN", "starting_structure": "a guess, made by putting other elements into a known structure and scaling its cell"}, "ground_state": {"method": "r²SCAN", "program": "dft", "energy_above_hull_meV_per_atom": 37, "magnetic_order": "antiferromagnetic"}, "notes_on_the_results": {"notes": ["In the calculated order, spins are opposed in all of the Mn1–Mn2 pairs at 2.58 Å and in all of the Mn2–Mn3 pairs at 2.66 Å. An element's sites are numbered as they come in the structure. The real crystal's pattern can be another.", "It isn't an altermagnet, since a translation takes one spin's atoms to the other's, which makes the two spins' bands the same at every k-point. None of the orders that were searched is one.", "The remaining notes are on the crystal's structure and ground state.", "The crystal's relaxation began in space group P-62m with 6 atoms in the primitive cell, and didn't keep that symmetry.", "Another structure of this formula, one from Alexandria in space group Cmmm, lies 15 meV per atom below the crystal."]}}